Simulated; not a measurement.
{"guest": "H", "face": "CoSi(100)", "about": "H in place of Co, from the face inwards. That bears on whether it gathers at the face of a growing film of CoSi, or is buried in it. The face was cut from the crystal with a = 4.42 Å, with Co and Si outermost. In r²SCAN+rVV10 a thinner clean slab has a lower magnetic state, which isn't used.", "method": "Plane-wave PAW DFT in VASP 6.6.1, with its usual datasets at 450 eV. rev-vdW-DF2 made the structures, from the proposals of the learned potential PET-MAD. RPBE, BEEF-vdW and r²SCAN+rVV10 are single points on those, with all lengths scaled to each one's own lattice. The face is an ideal one, in a small cell with no other defect, and energies are electronic unless they say otherwise. The slab is Co40Si40, 9.7 Å thick with its lowest 24 atoms held, in a cell of 0.78 nm² by 23.3 Å. Its k-mesh is 3×3 for structures and 4×4 shifted for energies, which are extrapolated from a Gaussian smearing of 0.2 eV, and have a dipole correction. The slab's runs have no spin, and each state was tested for a magnet from one start in rev-vdW-DF2. Against rev-vdW-DF2's, lengths are +0.9% in RPBE, +0.3% in BEEF-vdW, -0.9% in r²SCAN+rVV10. The guest is counted from ½ H2, in the gas, and the atom that it replaces from ferromagnetic solid Co, which needn't be in equilibrium with this compound.", "search": "One Co atom was replaced in each of 4 of its planes. At each site, PET-MAD relaxed 32 starts up to 1.5 Å off the site, and DFT the lowest one or two that stayed within 2.4 Å of it and left the other atoms on theirs. Any structure in which whole planes of the film had slid was set aside, even if lower, since these values are for the unfaulted film. The guest may be lower between the atoms, on top of the face, or where a neighbour has filled the site, none of which is sought here, and nor is any barrier.", "known_errors": ["Our check against measurements, mostly quoted ones, had only lone atoms in pure metals, with no halogen and only two on a lattice site. It added the interstitials' zero-point energies. For the deepest H's energy against the enthalpy of solution in the bulk, in 14 cases (H), rev-vdW-DF2 was off by a mean 0.11 eV (24% of their mean size), and by 21% in the changes between them, which met our mark. The first figure is 42% in RPBE, 52% in BEEF-vdW and 23% in r²SCAN+rVV10. For the face's state against the deepest, beside the enthalpy of segregation, in 15 cases (C, S, Si and H), rev-vdW-DF2 was off by a mean 0.29 eV (23% of their mean size), and by 56% in the changes between them, which missed our mark. The first figure is 25% in RPBE, 25% in BEEF-vdW and 30% in r²SCAN+rVV10. Those on a lattice site were off by 0.70 eV (50%) and 0.75 eV (79%), against measurements that we had marked beforehand as weak.", "In random samples, the differences between a case's states and tops moved by a mean 0.01 eV (1% of their mean size) and at most 0.10 eV, in 174 cases, with two more k-points each way in rev-vdW-DF2. Lone atoms' formation energies then moved by a mean 0.01 eV (1% of their mean size) and at most 0.14 eV, in 171 cases. The Bader charges' grid wasn't tested.", "Our DFT code, a second code with its own datasets, differed on the energies between states and tops by a mean 0.02 eV (1% of their mean size) and at most 0.14 eV, in 122 cases, and in r²SCAN+rVV10 by a mean 0.02 eV (1% of their mean size) and at most 0.15 eV, in 122 cases. It didn't repeat the formation energies.", "On lattice sites, a larger slab moved those differences in rev-vdW-DF2 by a mean 0.11 eV (13% of their mean size) and at most 0.53 eV, in 18 cases, and the formation energies by a mean 0.09 eV (5% of their mean size) and at most 0.59 eV, in 20 cases.", "Between the atoms, a larger slab moved those differences in rev-vdW-DF2 by a mean 0.08 eV (4% of their mean size) and at most 0.37 eV, in 9 cases, and the formation energies by a mean 0.05 eV (4% of their mean size) and at most 0.20 eV, in 9 cases.", "With three times the starts, on the same potential, 1 of 119 states and 1 of 15 tops were new or over 0.05 eV lower."], "sites": [{"site_under_the_outermost_atoms_Å": 0.1, "the_guest_lies": "at the side of the vacancy, whose own cost these energies include", "formation_energy_eV": {"rev-vdW-DF2": 0.47, "RPBE": 0.63, "BEEF-vdW": 0.62, "r²SCAN+rVV10": 0.28, "range": "0.35 eV, 70% of their mean size", "signs": "agree"}, "energy_over_that_at_4.3_Å_eV": {"rev-vdW-DF2": -1.36, "RPBE": -1.29, "BEEF-vdW": -1.53, "r²SCAN+rVV10": -1.47, "range": "0.24 eV, 17% of their mean size", "signs": "agree"}, "in_rev-vdW-DF2": {"move_off_the_site_Å": 2.39, "height_over_the_clean_face's_outermost_atoms_Å": 1.45, "nearest_neighbours_Å": {"Si": [1.51]}, "bader_charge_e": -0.58, "largest_move_of_a_film_atom_Å": 0.17, "it_and_its_neighbours_Å": "H 0.00 0.00 1.45; Si -0.22 0.64 0.10"}}, {"site_under_the_outermost_atoms_Å": 0.9, "the_guest_lies": "at the side of the vacancy, whose own cost these energies include", "formation_energy_eV": {"rev-vdW-DF2": 1.04, "RPBE": 1.18, "BEEF-vdW": 1.27, "r²SCAN+rVV10": 0.85, "range": "0.42 eV, 39% of their mean size", "signs": "agree"}, "energy_over_that_at_4.3_Å_eV": {"rev-vdW-DF2": -0.78, "RPBE": -0.73, "BEEF-vdW": -0.87, "r²SCAN+rVV10": -0.89, "range": "0.16 eV, 20% of their mean size", "signs": "agree"}, "in_rev-vdW-DF2": {"move_off_the_site_Å": 2.01, "height_over_the_clean_face's_outermost_atoms_Å": 0.54, "nearest_neighbours_Å": {"Co": [1.59], "Si": [1.72]}, "bader_charge_e": -0.42, "largest_move_of_a_film_atom_Å": 0.21, "it_and_its_neighbours_Å": "H 0.00 0.00 0.54; Co 1.26 -0.74 -0.08; Si -0.95 -0.87 -0.59"}}, {"site_under_the_outermost_atoms_Å": 3.0, "the_guest_lies": "at the side of the vacancy, whose own cost these energies include", "formation_energy_eV": {"rev-vdW-DF2": 1.69, "RPBE": 1.81, "BEEF-vdW": 2.05, "r²SCAN+rVV10": 1.58, "range": "0.47 eV, 26% of their mean size", "signs": "agree"}, "energy_over_that_at_4.3_Å_eV": {"rev-vdW-DF2": -0.14, "RPBE": -0.1, "BEEF-vdW": -0.1, "r²SCAN+rVV10": -0.16, "range": "0.06 eV, 48% of their mean size", "signs": "agree"}, "in_rev-vdW-DF2": {"move_off_the_site_Å": 1.38, "height_over_the_clean_face's_outermost_atoms_Å": -1.93, "nearest_neighbours_Å": {"Co": [1.59, 1.7]}, "bader_charge_e": -0.17, "largest_move_of_a_film_atom_Å": 0.19, "it_and_its_neighbours_Å": "H 0.00 0.00 -1.93; Co 1.14 -0.45 -0.92; Co -1.00 -1.35 -2.18"}}, {"site_under_the_outermost_atoms_Å": 4.3, "the_guest_lies": "at the side of the vacancy, whose own cost these energies include", "formation_energy_eV": {"rev-vdW-DF2": 1.82, "RPBE": 1.91, "BEEF-vdW": 2.14, "r²SCAN+rVV10": 1.75, "range": "0.39 eV, 20% of their mean size", "signs": "agree"}, "in_rev-vdW-DF2": {"move_off_the_site_Å": 1.36, "height_over_the_clean_face's_outermost_atoms_Å": -3.51, "nearest_neighbours_Å": {"Co": [1.62, 1.66]}, "bader_charge_e": -0.18, "largest_move_of_a_film_atom_Å": 0.1, "it_and_its_neighbours_Å": "H 0.00 0.00 -3.51; Co 1.06 -1.15 -3.10; Co -0.15 1.03 -2.22"}}], "doubts": ["Some of these results are doubtful; see the notes after them."], "notes_on_the_results": {"doubts": ["The clean slab may be a magnet, as its test with spin gave no usable energy."]}, "run_times": ["rev-vdW-DF2 single points on a crystal at several volumes in VASP, 2 runs (2 to 8 atoms): 432 to 525 s each on 16 vCPUs (AMD EPYC).", "RPBE single points on a crystal at several volumes in VASP, 2 runs (2 to 8 atoms): 76 to 93 s each on 16 vCPUs (AMD EPYC).", "BEEF-vdW single points on a crystal at several volumes in VASP, 2 runs (2 to 8 atoms): 399 to 598 s each on 16 vCPUs (AMD EPYC).", "r²SCAN+rVV10 single points on a crystal at several volumes in VASP, 2 runs (2 to 8 atoms): 214 to 354 s each on 16 vCPUs (AMD EPYC).", "a search with the learned potential PET-MAD, 5 runs (80 atoms): 79 to 114 s each on 16 vCPUs (AMD EPYC, Intel Xeon).", "rev-vdW-DF2 relaxation of a slab in VASP, with the learned potential PET-MAD choosing the steps, 10 runs (80 atoms): 636 to 1,754 s each on 16 vCPUs (AMD EPYC, Intel Xeon).", "rev-vdW-DF2 single point on a slab in VASP, with Bader's charges by critic2, 6 runs (80 atoms): 510 to 838 s each on 16 vCPUs (AMD EPYC, Intel Xeon).", "RPBE, BEEF-vdW and r²SCAN+rVV10 single points on a slab in VASP, 5 runs (80 atoms): 2,099 to 3,728 s each on 16 vCPUs (AMD EPYC, Intel Xeon).", "rev-vdW-DF2 test for spin in VASP, 5 runs (80 atoms): 2,703 to 7,568 s each on 16 vCPUs (AMD EPYC, Intel Xeon).", "rev-vdW-DF2 relaxation of a molecule, and its single points in four functionals, in VASP (2 atoms): 132 s on 16 vCPUs (AMD EPYC)."]}